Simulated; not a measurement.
{"formula": "Hf2ZrB6", "space_group": "P6/mmm", "property": "plasma frequency and Fermi velocity", "method": {"name": "r²SCAN", "program": "The DFT code and BoltzTraP2 26.3.1", "known_error": "In our tests on 28 metals, its plasma frequencies missed the measured ones by 13% in the median and were mostly too high, most of all in the magnets Fe and FeSn, at 1.7 and 2.6 times the measured."}, "notes": ["BoltzTraP2 interpolated the bands from 462 irreducible k-points. The sums over the Fermi surface are at 300 K, without spin–orbit coupling. The plasma frequency is Drude's, unscreened. All electrons are taken to have one mean free path λ, which isn't calculated. Correlations that make electrons heavier are left out."], "values": {"plasma_frequency_eV": 4.61, "rms_fermi_velocity_1e5_m_per_s": 9.74, "resistivity_times_mean_free_path_1e-16_ohm_m2": 23.0, "lowest_plasma_frequency_eV": 4.56, "highest_plasma_frequency_eV": 4.63, "resistivity_times_mean_free_path_along_best_axis_1e-16_ohm_m2": 22.7, "resistivity_times_mean_free_path_along_worst_axis_1e-16_ohm_m2": 23.6}, "structure": {"cell": {"a": 5.451, "c": 3.503}, "sites": [["Hf", "2c", "1/3", "2/3", 0], ["Zr", "1a", 0, 0, 0], ["B", "6k", 0.3346, 0, 0.5]], "relaxed_in": "r²SCAN", "starting_structure": "a calculated one from the Alexandria database"}, "ground_state": {"method": "r²SCAN", "program": "dft", "energy_above_hull_meV_per_atom": 1, "magnetic_order": "none"}, "notes_on_the_results": {"notes": ["The plasma frequency is 4.63 eV in the ab plane and 4.56 along c, with a root mean square of 4.61. On their own k-mesh, these sums have 0.086 states per eV and atom at the Fermi level.", "The resistivity times λ is 22.7 × 10⁻¹⁶ Ω m² in the ab plane and 23.6 along c, with a harmonic mean of 23.0."]}, "run_times": {"this_property": ["r²SCAN single point with band energies, 2 runs (9 atoms, 539 k-points): 8 s (bands at 84 k-points) and 10 s (bands at 190 k-points) on 4 vCPUs (AMD EPYC).", "r²SCAN single point with band energies, 3 runs (9 atoms, 539 k-points): from 7 s (bands at 320 k-points) to 10 s (bands at 462 k-points) on 16 vCPUs (AMD EPYC), summing to 26 s.", "BoltzTraP2, band interpolation and Boltzmann transport, 3 runs (9 atoms, 3 bands): from 7 s (84 irreducible k-points) to 8 s (462 irreducible k-points) on 4 vCPUs (AMD EPYC), summing to 22 s.", "Together these used 9.6 vCPU-minutes."]}}